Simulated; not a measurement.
{"formula": "Sc3Zn9Ga2", "space_group": "Immm", "property": "orbital make-up of the electronic states", "method": {"name": "r²SCAN, with Löwdin's projections of the states", "program": "our DFT code", "known_error": "In our tests on 61 crystals, our DFT code and VASP agreed within 0.05 eV on a centre and 1 point on a share nine times in ten, but another choice of orbitals often changes a share by 10 to 60% of itself, and typically moves a centre by 0.1 eV, or by 0.3 for an early metal's d and 0.7 for a metal's p."}, "notes": ["Our DFT code projects the states on free atoms' orbitals, made orthogonal by Löwdin's method, and our own script averages over energy, so counts and shares are approximate.", "A shell's centre is the mean energy of the middle 80% of its filled states, over all its element's atoms, and its marks are the means around their 10% and 90% points. Its count includes its share of the bonds, so a formally empty shell has one too.", "In our tests against measurement (in arXiv:1505.05245 and arXiv:2007.11150), r²SCAN put the d states of Zn and Cd 1.6 to 3.2 eV too high.", "Energies are from the Fermi level, and states are counted down to −17 eV. A shell may have gaps between its marks, so its centre is a mean and needn't be a level. Weight in a distant band can pull a mark far out, and the centre too.", "Densities of states are of both spins, and are converged to about 5%, except beside narrow peaks and in dips. Those at the Fermi level are averaged over about 0.1 eV, so beside a steep edge they take in its tail.", "The rest of the states lies in shells that aren't named, such as most elements' outer s, or in no orbital, as between the atoms. Most metals' empty p shells aren't projected on, so their neighbours' counts and shares take in part of that weight.", "The d shell of Sc is wide enough to take in part of the neighbours' states, so its weight in the filled states and at the Fermi level can be too high."], "values": {"filled_shells": {"Sc 3d": {"electrons_per_atom": 2.2, "centre_eV": -1.62, "lower_mark_eV": -5.7, "upper_mark_eV": -0.2}, "Zn 3d": {"electrons_per_atom": 9.9, "centre_eV": -7.57, "lower_mark_eV": -8.1, "upper_mark_eV": -7.0}, "Ga 4s": {"electrons_per_atom": 1.5, "centre_eV": -6.87, "lower_mark_eV": -9.8, "upper_mark_eV": -2.5}, "Ga 4p": {"electrons_per_atom": 3.4, "centre_eV": -3.35, "lower_mark_eV": -7.6, "upper_mark_eV": -0.7}}, "states_at_the_fermi_level_per_eV_per_atom": 0.4, "mean_states_per_eV_per_atom_in_ranges_from_the_fermi_level": {"−1.5 to 0 eV": 0.46, "−0.3 to 0 eV": 0.44, "0 to 0.3 eV": 0.37, "0 to 1.5 eV": 0.36}, "shares_at_the_fermi_level_percent": {"Sc 3d": 56, "Ga 4p": 12, "Zn 3d": 2, "Ga 4s": 1, "the rest": 29}, "states_at_the_fermi_level_per_eV_per_atom_of_its_element": {"Sc 3d": 1.03, "Zn 3d": 0.012, "Ga 4s": 0.033, "Ga 4p": 0.33}}, "structure": {"cell": {"a": 4.087, "b": 9.334, "c": 11.888}, "sites": [["Sc", "2a", 0, 0, 0], ["Sc", "4i", 0, 0, 0.2976], ["Zn", "2d", 0.5, 0, 0.5], ["Zn", "8l", 0, 0.2788, 0.1443], ["Zn", "8l", 0, 0.3709, 0.3447], ["Ga", "4h", 0, 0.1882, 0.5]], "relaxed_in": "r²SCAN", "starting_structure": "a calculated one from the Alexandria database"}, "ground_state": {"method": "r²SCAN", "program": "our DFT code", "energy_above_hull_meV_per_atom": 57, "magnetic_order": "none"}, "notes_on_the_results": {"notes": ["Within 1.5 eV of the Fermi level the density of states, per eV and atom and averaged over about 0.1 eV, is highest (0.53) at −0.75 eV. Within 1.5 eV of the Fermi level it is lowest (0.30) at +1.10 eV."]}, "run_times": {"this_property": ["Our DFT code, r²SCAN single point with density of states (14 atoms, 10×10×10 k-mesh, 18×18×18 k-mesh for the density of states): 76 s on 16 vCPUs (AMD EPYC)."]}}